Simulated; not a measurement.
{"formula": "NiSe2", "space_group": "Pnnm", "property": "band gap", "method": {"name": "HSE06, without phonons or spin–orbit coupling", "program": "dft", "known_error": "In our tests on 44 magnetic insulators of 3d metals, HSE06 missed the measured gap, mostly an edge of absorption, by 0.7 eV on average, and was usually too wide."}, "notes": ["Whether the gap is direct is judged in the zone of the magnetic cell, which is 4 times as large as the crystal's primitive cell and folds its bands.", "HSE06 can open a false gap in a magnetic chalcogenide, pnictide or intermetallic compound of V, Cr, Fe, Co or Ni that is really a metal, or make a real gap far too wide: in one of our tests three times the measured one.", "The remaining notes are on the crystal's structure and ground state.", "r²SCAN's large moments can open a gap in a chalcogenide or pnictide of Fe, Co or Ni that is really a metal, as FeSe is, though a real gap may also be over twice as wide.", "r²SCAN can choose the wrong magnetic order, or give one to a crystal that really has none."], "caution": "Some of these results are doubtful; see the notes after them.", "values": {"band_gap_eV": 1.57, "gap_type": "indirect", "least_direct_gap_eV": 1.71}, "structure": {"cell": {"a": 4.946, "b": 6.053, "c": 3.74}, "sites": [["Ni", "2a", 0, 0, 0], ["Se", "4g", 0.1948, 0.3817, 0]], "relaxed_in": "r²SCAN", "starting_structure": "a calculated one from the Materials Project"}, "ground_state": {"method": "r²SCAN", "program": "dft", "energy_above_hull_meV_per_atom": 0, "band_gap_eV": 0.35, "magnetic_order": "antiferromagnetic"}, "notes_on_the_results": {"notes": ["HSE06's state is the lower of two that were found with the d or f orbitals filled differently, by 91 meV per atom.", "The remaining notes are on the crystal's structure and ground state.", "A non-collinear magnetic order, of which none was calculated, is likely to be lower.", "In its magnetic order, a distortion strains the crystal by up to 0.4% and shifts atoms by up to 0.03 Å, which is averaged out in the structure that is given."]}, "run_times": {"this_property": ["HSE06 single point with band energies, 2 runs (24 atoms, 18 k-points, bands at 7 k-points, spin-polarised): 10 to 70 min each on 32 vCPUs (Intel Xeon).", "PBEsol+U single point, 6 runs (24 atoms, 6 k-points, spin-polarised): 20 to 35 s each on 4 vCPUs (AMD EPYC), summing to 2.7 min.", "PBEsol+U search for the lowest filling of the orbitals (24 atoms, 6 k-points, spin-polarised, light settings): 16 s on 4 vCPUs (AMD EPYC).", "Together these used 43 vCPU-hours."]}}